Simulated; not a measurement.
{"formula": "Ca3Pd6Bi5", "space_group": "Immm", "property": "Bader charges", "method": {"name": "r²SCAN, with Bader's analysis of the density", "program": "our DFT code", "known_error": "In our tests on over 100 crystals, our DFT code's and VASP's mean charges of an element differed by 0.01 e in the median, and by about 0.3 e at most, in perchlorates, where our DFT code's match a calculation with all the electrons."}, "notes": ["Sites are numbered by element in the order of the structure's list, and are given only where an element's atoms differ by 0.05 e or more.", "A Bader charge is not an oxidation state: in a salt it's usually smaller, and in an alloy it also counts how the atoms share the space.", "Our own script averages the atoms' charges, and gives any maximum of the density on a bond between two like atoms of a non-metal or metalloid to those atoms.", "Electrons between the atoms, as in an electride, count as an atom's unless the density has a maximum there.", "The values leave out spin–orbit coupling."], "structure": {"cell": {"a": 4.783, "b": 10.232, "c": 13.065}, "sites": [["Ca", "2a", 0, 0, 0], ["Ca", "4i", 0, 0, 0.3042], ["Pd", "4h", 0, 0.1563, 0.5], ["Pd", "8l", 0, 0.2755, 0.1196], ["Bi", "2d", 0.5, 0, 0.5], ["Bi", "8l", 0, 0.3429, 0.3338]], "relaxed_in": "r²SCAN", "starting_structure": "a calculated one from the Alexandria database"}, "values": {"mean_charges_e": {"Ca": 1.41, "Pd": -0.57, "Bi": -0.16}, "charges_of_unlike_sites_e": {"Pd1": -0.48, "Pd2": -0.62, "Bi1": 0.19, "Bi2": -0.25}, "mean_basin_volumes_Å3": {"Ca": 14.8, "Pd": 21.3, "Bi": 29.5}}, "ground_state": {"method": "r²SCAN", "program": "our DFT code", "energy_above_hull_meV_per_atom": 26, "magnetic_order": "none"}, "run_times": {"this_property": ["Our DFT code, r²SCAN single point with Bader charges (14 atoms, 288 k-points): 16 s on 16 vCPUs (AMD EPYC)."]}}